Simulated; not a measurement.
{"formula": "Li2ZnGeSe4", "space_group": "Pc", "property": "electric field gradients and quadrupole couplings", "method": {"name": "r²SCAN", "program": "dft", "known_error": "In our tests on 74 crystals, 83 quadrupole couplings of various elements lay typically 10% from the measured ones, and within 25% four times in five, though small ones can be far off."}, "notes": ["The gradients are for atoms at rest. Vzz is the tensor's principal value of largest size. A coupling is the size of eQVzz/h, for the isotope's tabulated quadrupole moment Q (Stone, IAEA, INDC(NDS)-0833, 2021). A site's number counts its element's sites in the structure's order.", "The remaining notes are on the crystal's structure and ground state.", "The gap in r²SCAN is typically 20 to 30% too narrow, by our tests."], "caution": "Some of these results are doubtful; see the notes after them.", "structure": {"cell": {"a": 6.59, "b": 6.882, "c": 10.556, "beta": 128.42}, "sites": [["Li", "2a", 0, 0.1552, 0], ["Li", "2a", 0.2513, 0.3288, 0.7573], ["Zn", "2a", 0.7421, 0.3197, 0.2492], ["Ge", "2a", 0.4957, 0.1771, 0.5021], ["Se", "2a", 0.1334, 0.19, 0.4993], ["Se", "2a", 0.3834, 0.3235, 0.264], ["Se", "2a", 0.6177, 0.1479, 0.0073], ["Se", "2a", 0.8458, 0.3392, 0.7369]], "relaxed_in": "r²SCAN", "starting_structure": "a measured one from the Crystallography Open Database"}, "values": {"sites": {"Li1": {"Vzz_1e21_V_per_m2": 0.046, "asymmetry": 0.3, "isotope": "7Li", "quadrupole_coupling_size_MHz": 0.044, "highest_NQR_line_MHz": 0.022}, "Li2": {"Vzz_1e21_V_per_m2": 0.021, "asymmetry": 0.9, "isotope": "7Li", "quadrupole_coupling_size_MHz": 0.02, "highest_NQR_line_MHz": 0.011}, "Zn": {"Vzz_1e21_V_per_m2": -0.92, "asymmetry": 0.65, "Vzz_axis": "towards a neighbouring Se", "isotope": "67Zn", "quadrupole_coupling_size_MHz": 2.72, "highest_NQR_line_MHz": 0.761}, "Ge": {"Vzz_1e21_V_per_m2": 0.61, "asymmetry": 0.63, "isotope": "73Ge", "quadrupole_coupling_size_MHz": 2.88, "highest_NQR_line_MHz": 0.464}, "Se1": {"Vzz_1e21_V_per_m2": 34.2, "asymmetry": 0.51}, "Se2": {"Vzz_1e21_V_per_m2": 33.7, "asymmetry": 0.56}, "Se3": {"Vzz_1e21_V_per_m2": 33.3, "asymmetry": 0.52}, "Se4": {"Vzz_1e21_V_per_m2": 33.5, "asymmetry": 0.54}}}, "ground_state": {"method": "r²SCAN", "program": "dft", "energy_above_hull_meV_per_atom": 0, "magnetic_order": "none"}, "notes_on_the_results": {"notes": ["Where the asymmetry is near 1, Vzz's sign and axis say little."]}, "run_times": {"this_property": ["r²SCAN single point with electric field gradients (16 atoms, 96 k-points): 14 s on 16 vCPUs (AMD EPYC)."]}}